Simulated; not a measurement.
{"formula": "Si", "space_group": "Fd-3m", "property": "point defect", "of": {"defect": "interstitial F"}, "method": {"name": "HSE06 supercell at one k-point, with the atoms relaxed from where r²SCAN left them after a search in PBEsol, and corrected for its size, with r²SCAN's changes of energy in a larger supercell of 128 atoms", "program": "VASP 6.6.1, with our DFT code for the band gap and the permittivities, and pydefect 0.10.1 for the correction", "known_error": "This sort of defect wasn't checked systematically, but donors' levels deeper than 0.1 eV were 0.3 eV from measured ones on average, and anion vacancies' 0.5 eV; those tests had no larger supercell and no relaxation in the hybrid. This method failed a later check on impurities of many sorts, though it would have passed without the cases in Ge. It missed 11 of 52 measured levels, and we allowed at most a fifth. With each missed one put at a band edge, it was off by 17% of the gap on average, and a guess of mid-gap by 24%. That leaves out 54 more, which it hadn't settled or hadn't been run for. Of the 33 in hosts other than Ge it missed 2, and was off by 9%, against that guess's 24%."}, "notes": ["Charges from +1 to −1 were calculated, in a supercell of 54 atoms whose images lie 11.5 Å apart. There, at one mean-value k-point, away from Γ, VASP relaxed nine defect structures with PBEsol, and then, with r²SCAN, the best at each charge that the defect held. A relaxation stops, often at its first step in the second functional, once it is predicted to gain under 4 meV more in the first or 8 meV in the second, and that gain is counted. One that runs out of steps may have up to 50 meV left. The size correction (after Kumagai and Oba) uses a static permittivity of 11.7.", "Only the nearest neighbours are listed, so longer bonds may be left out."], "values": {"host_band_gap_eV": 1.15}, "structure": {"origin_choice": 2, "cell": {"a": 5.444}, "sites": [["Si", "8a", 0.125, 0.125, 0.125]], "relaxed_in": "r²SCAN", "starting_structure": "a measured one from the Crystallography Open Database"}, "ground_state": {"method": "r²SCAN", "program": "our DFT code", "energy_above_hull_meV_per_atom": 0, "magnetic_order": "none"}, "notes_on_the_results": {"notes": ["VASP then relaxed the perfect cell and two of the defect's structures in HSE06, on the same lattice. The perfect cell's atoms hardly moved. The valence-band top is the perfect cell's highest level, moved by r²SCAN's step from its k-point to the true top, and the gap of 1.1 eV is HSE06's by our DFT code.", "With r²SCAN, VASP also relaxed the states that are stable or nearly so in a larger supercell, of 128 atoms whose images lie 15.4 Å apart, and corrected them likewise. That changed their energies by +0.15 eV at +1 and −0.03 eV at −1. HSE06 wasn't run in that cell, and its energies at those charges are given the same changes.", "As the Fermi level rises through the gap, the defect's charge goes from +1 to −1. (+1/−1) lies 0.93 eV above the valence-band top and 0.21 eV below the conduction-band bottom. It takes more than one electron at once (negative U), and there the charge 0 lies 0.19 eV higher by a hydrogen-like estimate.", "Counting from the valence-band top, the study from r²SCAN's energies, in the same gap, has (+1/−1) at 0.88 eV.", "At a charge of −1, it has 10 Si at 2.31 to 2.78 Å. At a charge of +1, it has 2 Si at 1.76 Å.", "The defect's own relaxation in HSE06 gained 0.01 eV at +1 and 0.00 eV at −1.", "The remaining notes are on the crystal's structure and ground state.", "At its size, the gap in r²SCAN is typically 20 to 40% too narrow, by our tests, and can be under half the real one."]}, "run_times": {"this_property": ["Our DFT code, r²SCAN single point (2 atoms, 6×6×6 k-mesh): 5 s on 4 vCPUs (Intel Xeon).", "Our DFT code, HSE06 single point with band energies (2 atoms, 7×7×7 k-mesh, bands at 3 k-points): 4 s on 16 vCPUs (Intel Xeon).", "Our DFT code, r²SCAN single point with band energies (2 atoms, 432 k-points, bands at 4 k-points): 5 s on 4 vCPUs (Intel Xeon).", "Our DFT code, r²SCAN DFPT Γ-point phonons, permittivity and Born charges with their ground state (2 atoms, 7×7×7 k-mesh, 12×12×12 k-mesh for the density and further k-points of its own for the field's response): 14 s on 4 vCPUs (Intel Xeon).", "pydefect, finite-size charge corrections, 13 runs: 2 s each on 4 vCPUs (Intel Xeon), summing to 26 s.", "Its runs, timed or not, include those on the perfect crystal, and the semilocal search for the defect's structures."]}}